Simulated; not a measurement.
{"formula": "Cu3(PO4)2", "space_group": "R3", "property": "effective masses", "method": {"name": "r²SCAN without spin–orbit coupling or phonons, as the bare bands' conductivity masses, averaged over each edge's carriers at 300 K", "program": "The DFT code and BoltzTraP2 26.3.1"}, "notes": ["A carrier's mass is the harmonic mean over directions.", "The distance to the next band is the least at one k-point, among the states within 0.1 eV of the edge.", "The masses are averaged over magnetic domains.", "The moments are held in their order, which a real crystal may have lost at 300 K. Another order, even of nearly the same energy, can halve or double a heavy mass.", "The remaining notes are on the crystal's structure and ground state.", "r²SCAN can choose the wrong magnetic order, or give one to a crystal that really has none."], "caution": "Some of these results are doubtful; see the notes after them.", "values": {"electron_mass_mₑ": 28, "electron_masses_by_direction_mₑ": {"in the ab plane": 41, "along c": 18}, "electron_density_of_states_mass_mₑ": 20, "effective_density_of_conduction_states_at_300_K_per_cm3": 2.2e+21, "distance_to_the_next_conduction_band_of_its_spin_eV": 0.01, "hole_mass_mₑ": 3.7, "hole_masses_by_direction_mₑ": {"in the ab plane": 3.4, "along c": 4.4}, "hole_density_of_states_mass_mₑ": 4.4, "effective_density_of_valence_states_at_300_K_per_cm3": 2.3e+20, "distance_to_the_next_valence_band_of_its_spin_eV": 0.13}, "structure": {"cell": {"a": 7.554, "c": 9.344}, "sites": [["Cu", "9b", 0.003, 0.7449, 0], ["P", "3a", 0, 0, 0.2551], ["P", "3a", 0, 0, 0.7494], ["O", "3a", 0, 0, 0.4126], ["O", "3a", 0, 0, 0.9264], ["O", "9b", 0.1922, 0.7444, 0.8556], ["O", "9b", 0.2052, 0.7619, 0.3739]], "relaxed_in": "r²SCAN", "starting_structure": "a guess, made by putting other elements into another crystal's structure, and relaxing or resizing it with learned potentials"}, "ground_state": {"method": "r²SCAN", "program": "dft", "energy_above_hull_meV_per_atom": 86, "magnetic_order": "antiferromagnetic"}, "notes_on_the_results": {"notes": ["The gap of these bands, 1.22 eV, is well under HSE06's, 3.45, but HSE06 can overstate the gaps of such compounds, so either may be the nearer.", "The magnetic cell is twice as large as the crystal's primitive cell. That folds the bands, so the next band can be the same one, brought from another wavevector.", "The remaining notes are on the crystal's structure and ground state.", "The crystal lies 86 meV per atom above another structure of this formula, one from the Materials Project in space group P-1.", "Without a U, the gap in r²SCAN of a compound with moments on an open d shell can be several times too narrow."], "on_the_method": {"known_error": "We have no test on magnets or on bands as narrow as its electrons' and holes', whose masses depend strongly on the functional, and whose real carriers often hop as small polarons."}}, "run_times": {"this_property": ["r²SCAN single point with band energies, 6 runs (26 atoms, 128 k-points, spin-polarised): from 36 s (bands at 1 k-point) to 3.9 min (bands at 320 k-points) on 16 vCPUs (Intel Xeon), summing to 13 min.", "BoltzTraP2, band interpolation and Boltzmann transport (26 atoms, 14 bands, 427 irreducible k-points): 9 s on 4 vCPUs (AMD EPYC).", "Together these used 3.4 vCPU-hours."]}}